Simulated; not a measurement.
{"formula": "ZnIn2Bi", "space_group": "R3m", "property": "electric field gradients and quadrupole couplings", "method": {"name": "r²SCAN+rVV10", "program": "dft", "known_error": "In our tests on 74 crystals, 83 quadrupole couplings of various elements lay typically 10% from the measured ones, and within 25% four times in five, though small ones can be far off."}, "notes": ["The gradients are for atoms at rest. Vzz is the tensor's principal value of largest size. A coupling is the size of eQVzz/h, for the isotope's tabulated quadrupole moment Q (Stone, IAEA, INDC(NDS)-0833, 2021, and for Bi arXiv:2503.19488). A site's number counts its element's sites in the structure's order. The gradients are calculated with harder PAW data than usual, which can change the gradients at elements other than Bi by about a tenth.", "Spin–orbit coupling is left out, which can move the gradients at and beside In and Bi. In our tests it moved some heavy elements' by next to nothing, and Bi's in Bi₂Se₃ by over half.", "At Zn, In1 and In2, a coarser mesh of k-points may change the gradient by up to a quarter, or by 0.04 × 10²¹ V/m² where it is small."], "structure": {"cell": {"a": 4.415, "c": 18.485}, "sites": [["Zn", "3a", 0, 0, 0], ["In", "3a", 0, 0, 0.399], ["In", "3a", 0, 0, 0.6017], ["Bi", "3a", 0, 0, 0.8382]], "relaxed_in": "r²SCAN+rVV10", "starting_structure": "a calculated one from the Alexandria database"}, "values": {"sites": {"Zn": {"Vzz_1e21_V_per_m2": 1.86, "asymmetry": 0.0, "isotope": "67Zn", "quadrupole_coupling_size_MHz": 5.49, "highest_NQR_line_MHz": 1.65}, "In1": {"Vzz_1e21_V_per_m2": 3.95, "asymmetry": 0.0, "isotope": "115In", "quadrupole_coupling_size_MHz": 73.7, "highest_NQR_line_MHz": 12.3}, "In2": {"Vzz_1e21_V_per_m2": 4.91, "asymmetry": 0.0, "isotope": "115In", "quadrupole_coupling_size_MHz": 91.7, "highest_NQR_line_MHz": 15.3}, "Bi": {"Vzz_1e21_V_per_m2": 14.5, "asymmetry": 0.0, "Vzz_axis": "along c (towards a neighbouring Zn)", "isotope": "209Bi", "quadrupole_coupling_size_MHz": 148, "highest_NQR_line_MHz": 24.6}}}, "ground_state": {"method": "r²SCAN+rVV10", "program": "dft", "energy_above_hull_meV_per_atom": 94, "magnetic_order": "none"}, "notes_on_the_results": {"notes": ["By Löwdin's projections, Bi's p orbital along the axis of Vzz holds 1.08 electrons, and the two across it 1.07 each on average. These counts move charge from anions to cations, so they compare only between sites with like neighbours, and to about 0.03 electron. In our tests an imbalance of under 0.2 electron followed the gradient poorly."]}, "run_times": {"this_property": ["r²SCAN+rVV10 single point with electric field gradients, 2 runs (4 atoms, 800 eV cutoff): 64 s (5,324 k-points) and 2.0 min (10,584 k-points) on 16 vCPUs (Intel Xeon).", "r²SCAN+rVV10 single point (4 atoms, 2,646 k-points): 69 s on 4 vCPUs (Intel Xeon).", "Together these used 53 vCPU-minutes."]}}